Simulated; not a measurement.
{"fragment": "CHCHNCH", "formula": "C3H3N", "face": "NiAl(100)", "about": "Part of a network of reactions for the thermal atomic layer deposition of NiAl on itself. The slab was cut from the crystal at rev-vdW-DF2's lattice (a = 2.881 Å), and is 8.6 Å thick, with its lowest 57% of atoms held and Al outermost. In rev-vdW-DF2 its surface energy is 26% above that of the lowest face that was tried, (110), at chemical potentials midway between those of the film's equilibria with its two neighbouring solids. In rev-vdW-DF2's tests of this slab with Cl, CO and an adatom, a finer k-mesh than the energies' moved an energy of adsorption by up to 0.02 eV (1.4%), a wider cell (where the site was the same) by 0.007 eV (0.4%), and more held layers by 0.03 eV (1.9%), where the percentages are of those energies' mean size.", "method": "Plane-wave PAW DFT. rev-vdW-DF2 made the structures and vibrations, from starts that learned potentials proposed, and r²SCAN+rVV10, optB88-vdW and RPBE are single points on those structures. optB88-vdW is close kin to rev-vdW-DF2, so their agreement shows little, and RPBE has no dispersion, so it binds large fragments too weakly. A star marks what is adsorbed. Each fragment is alone in its cell on a clean face, where a film that grows is crowded and rough. Energies are electronic, with no zero-point energy unless they say so. The slab is Al48Ni36, with its lowest 48 atoms held, in a cell of 1.00 nm² by 25 Å, with a dipole correction. Its k-mesh is 2×2 shifted for structures and 3×3 shifted for energies, which are extrapolated from a Gaussian smearing of 0.2 eV. Each energy had a search for lower electronic states. rev-vdW-DF2's also tested for a magnet, and the other methods have spin only where it found one. Free molecules and solids were relaxed in rev-vdW-DF2 too, in cells and meshes of their own, and each method has one cutoff for them and the slab. Atoms count as bonded within 1.22 times the sum of their covalent radii plus 0.1 Å, and hollows of different stacking aren't told apart. Wavenumbers are with the slab held still, so by the reduced mass the stretch of a bond to one of its atoms is too low, by up to about half where that atom is much the lighter.", "search": "The learned potential PET-MAD relaxed 112 starts, which were made by docking it at random sites. It then tried 64 changes to the lowest. Another learned potential relaxed 144 more starts. DFT relaxed 4 of the proposed structures.", "known_errors": ["Against 9 binding energies of H, O and small molecules on Ru, Rh and Ir, derived from measurements, the mean absolute error was 0.33 eV (29% of the mean size) in rev-vdW-DF2, 0.49 (43%) in r²SCAN+rVV10, 0.33 (29%) in optB88-vdW and 0.29 (25%) in RPBE. In rev-vdW-DF2, all of them were too strong. RPBE's error is mostly that of NH₃ and two alkanes, which it binds too weakly or not at all. In rev-vdW-DF2, 7 differences between them of over 0.2 eV (0.61 on average) were 25% off, and 100% had the right sign. So rev-vdW-DF2 missed our pass mark (0.2 eV and 25%, with differences under 50% off and 85% right in sign). Trends between faces are barely tested. No measured case had a halogen, a precursor or a large ligand, or was on Mo or a compound.", "A random 75 early fragments were searched again, about three times as hard and from another seed. In rev-vdW-DF2 that found a state over 0.1 eV lower (3% of a mean formation energy) in 6 of them, by at most 0.8 eV. The larger ones among them had had about 50 to 65 starts on PET-MAD, where later ones have 112."], "first_starts_that_became_something_else_on_PET-MAD": {"cyclo[CHCHCHN]*": 3, "CHCHNC* + H*": 2, "CH2CHNC*": 1}, "formation_energy_eV": {"reaction": "3 CH4(g) + NH3(g) → CHCHNCH* + 6 H2(g)", "rev-vdW-DF2": 2.75, "r²SCAN+rVV10": 3.21, "optB88-vdW": 2.58, "RPBE": 4.01, "range": "1.43 eV, 46% of their mean size (0.63 eV without RPBE)", "signs": "agree"}, "in_rev-vdW-DF2": {"bonded": "C to 2 Al (×2); N to 2 Al", "bonds_to_the_slab_Å": {"C1–Al(s)": [2.11, 2.21], "N5–Al(s)": [1.95, 2.08], "C6–Al(s)": [2.13, 2.14]}, "own_bonds_Å": {"C1–H2": 1.1, "C1–C3": 1.43, "C3–H4": 1.1, "C3–N5": 1.38, "N5–C6": 1.51, "C6–H7": 1.1}, "bader_charge_e": -3.01, "bader_charges_e": {"C1": -1.03, "H2": 0.02, "C3": 0.37, "H4": 0.05, "N5": -1.54, "C6": -0.89, "H7": 0.01}, "work_function_eV": {"clean": 4.22, "with_it": 3.78}, "largest_move_of_a_slab_atom_Å": 0.33, "wavenumbers_cm-1": "162 215 236 279 364 382 427 544 577 703 753 840 893 1035 1154 1185 1233 1358 2953 2967 2988", "poses_and_their_eV_above_it_on_the_structures_mesh": [["C to 2 Al (×2); N to 2 Al", 0.0], ["C to 2 Al (×2); C to 1 Al; N to 2 Al", 0.18], ["C to 2 Al; C to 1 Al (×2); N to 1 Al", 0.3]], "structure_Å": "C1 0.00 0.00 1.67; H2 0.25 0.64 2.53; C3 -0.90 -1.04 2.07; H4 -1.34 -1.04 3.07; N5 -1.28 -2.07 1.23; C6 -2.20 -3.25 1.45; H7 -2.36 -3.42 2.53; Al(s) -0.77 1.31 0.06; Al(s) 1.43 -0.17 0.12; Al(s) -2.33 -1.03 -0.23; Al(s) -0.06 -2.53 -0.22; Al(s) -1.62 -4.80 0.11; Al(s) -3.84 -3.29 0.10"}, "run_times": ["a search for a fragment's poses with the learned potential PET-MAD (91 atoms): 917 s on 16 vCPUs (Intel Xeon).", "relaxations with a learned potential, and not DFT (91 atoms): 22 s on one shared H100.", "rev-vdW-DF2 relaxation of a slab, 5 runs (84 to 91 atoms): 53 to 136 s each on 16 vCPUs (AMD EPYC, Intel Xeon).", "rev-vdW-DF2 single point on a slab, with a search for lower electronic states, 3 runs (84 to 91 atoms): 25 to 516 s each on 16 vCPUs (AMD EPYC, Intel Xeon).", "r²SCAN+rVV10 single point on a slab, with a search for lower electronic states, 2 runs (84 to 91 atoms): 178 to 214 s each on 16 vCPUs (Intel Xeon).", "optB88-vdW single point on a slab, with a search for lower electronic states, 2 runs (84 to 91 atoms): 37 to 66 s each on 16 vCPUs (AMD EPYC, Intel Xeon).", "RPBE single point on a slab, with a search for lower electronic states, 2 runs (84 to 91 atoms): 55 to 58 s each on 16 vCPUs (AMD EPYC, Intel Xeon).", "rev-vdW-DF2 force constants of an adsorbate by finite differences in the DFT code, 2 runs (91 atoms): 200 to 408 s each on 16 vCPUs (AMD EPYC, Intel Xeon)."]}